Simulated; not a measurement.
{"formula": "K4GdNp3O12", "space_group": "C2/m", "property": "Bader charges", "method": {"name": "r²SCAN+U (U = 1 eV on Np), with Bader's analysis of the density", "program": "our DFT code", "known_error": "In our tests on over 100 crystals, our DFT code's and VASP's mean charges of an element differed by 0.01 e in the median, and by about 0.3 e at most, in perchlorates, where our DFT code's match a calculation with all the electrons."}, "notes": ["Sites are numbered by element in the order of the structure's list, and are given only where an element's atoms differ by 0.05 e or more.", "A Bader charge is not an oxidation state: in a salt it's usually smaller, and in an alloy it also counts how the atoms share the space.", "Our own script averages the atoms' charges, and gives any maximum of the density on a bond between two like atoms of a non-metal or metalloid to those atoms.", "The values leave out spin–orbit coupling.", "The remaining notes are on the crystal's structure and ground state.", "One compound that might be among its lowest competing phases, GdNp₅O₁₂ (structure by analogy, space group C2/m, with 18 atoms in its primitive cell), went uncalculated, so the energy above the hull may be too low.", "The ground state's moments on neptunium are the spins alone, without the orbital moments that spin–orbit coupling brings. The real moments on neptunium, and their order, may be quite different, or they may vanish.", "With spin–orbit coupling a gap in r²SCAN+U is usually too narrow, so it needn't be nearer the real one than the gap without.", "r²SCAN+U can choose the wrong magnetic order, or give one to a crystal that really has none.", "With a U, an order of the f orbitals can distort a crystal far more than it really does."], "caution": "The crystal's structure or ground state is in some doubt; see the notes after the results.", "values": {"mean_charges_e": {"K": 0.86, "Gd": 2.19, "Np": 2.79, "O": -1.17}, "charges_of_unlike_sites_e": {"Np1": 2.83, "Np2": 2.7, "Np3": 2.83}, "mean_basin_volumes_Å3": {"K": 18.4, "Gd": 14.6, "Np": 14.3, "O": 15.3}}, "structure": {"cell": {"a": 12.087, "b": 8.583, "c": 8.553, "beta": 134.83}, "sites": [["K", "4e", 0.25, 0.25, 0], ["K", "4f", 0.25, 0.25, 0.5], ["Gd", "2a", 0, 0, 0], ["Np", "2b", 0, 0.5, 0], ["Np", "2c", 0, 0, 0.5], ["Np", "2d", 0, 0.5, 0.5], ["O", "4g", 0, 0.2665, 0], ["O", "4h", 0, 0.2611, 0.5], ["O", "4i", 0.0028, 0, 0.2715], ["O", "4i", 0.2589, 0, 0.7659], ["O", "4i", 0.2661, 0, 0.2619], ["O", "4i", 0.4941, 0, 0.7453]], "relaxed_in": "r²SCAN+U (U = 1 eV on Np)", "starting_structure": "a guess, made by putting other elements into another crystal's structure, and relaxing or resizing it with learned potentials"}, "ground_state": {"method": "r²SCAN+U", "program": "our DFT code", "energy_above_hull_meV_per_atom": 1, "magnetic_order": "ferrimagnetic", "kind_of_order_is_decided_in_this_method": false}, "notes_on_the_results": {"notes": ["The remaining notes are on the crystal's structure and ground state.", "The crystal's relaxation began in space group Im-3m with 20 atoms in the primitive cell, and didn't keep that symmetry.", "The magnetic order is undecided, since the lowest states are too close to rank with confidence."]}, "run_times": {"this_property": ["Our DFT code, r²SCAN+U single point with Bader charges (20 atoms, 144 k-points, spin-polarised): 2.8 min on 16 vCPUs (Intel Xeon)."]}}